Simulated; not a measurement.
{"formula": "La4AlSn3", "space_group": "Pmm2", "property": "electric field gradients and quadrupole couplings", "method": {"name": "r²SCAN", "program": "dft", "known_error": "In our tests on 74 crystals, none a known magnet or with a U, 83 quadrupole couplings lay typically 10% from the measured ones, but small ones can be far off, and in four salts with nearly degenerate d orbitals Fe's Mössbauer splittings were mostly 1.6 to 3 times too large."}, "notes": ["The gradients are for atoms at rest. Vzz is the tensor's principal value of largest size. A coupling is the size of eQVzz/h, for the isotope's tabulated quadrupole moment Q (Stone, IAEA, INDC(NDS)-0833, 2021). A site's number counts its element's sites in the structure's order.", "Spin–orbit coupling is left out, which can move the gradients at and beside Sn. In our tests it moved some heavy elements' by next to nothing, and Bi's in Bi₂Se₃ by over half.", "The gradients are those of the magnetic state, whose order, uneven filling of the orbitals or slight distortion can give a site a gradient or an asymmetry that the structure's symmetry forbids. Where it makes a site's atoms differ, the largest is given. An NQR line leaves out the hyperfine field of that order, which would split it."], "caution": "Some of these results are doubtful; see the notes after them.", "structure": {"cell": {"a": 4.429, "b": 4.779, "c": 11.985}, "sites": [["La", "1a", 0, 0, 0], ["La", "1b", 0, 0.5, 0.4921], ["La", "1c", 0.5, 0, 0.7149], ["La", "1d", 0.5, 0.5, 0.2187], ["Al", "1a", 0, 0, 0.2817], ["Sn", "1b", 0, 0.5, 0.7711], ["Sn", "1c", 0.5, 0, 0.4287], ["Sn", "1d", 0.5, 0.5, 0.9392]], "relaxed_in": "r²SCAN", "starting_structure": "a calculated one from the Alexandria database"}, "values": {"sites": {"La1": {"Vzz_1e21_V_per_m2": -1.84, "asymmetry": 0.36, "isotope": "139La", "quadrupole_coupling_size_MHz": 9.16, "highest_NQR_line_MHz": 1.94}, "La2": {"Vzz_1e21_V_per_m2": -2.8, "asymmetry": 0.26, "isotope": "139La", "quadrupole_coupling_size_MHz": 13.9, "highest_NQR_line_MHz": 2.96}, "La3": {"Vzz_1e21_V_per_m2": -2.37, "asymmetry": 0.7, "isotope": "139La", "quadrupole_coupling_size_MHz": 11.8, "highest_NQR_line_MHz": 2.39}, "La4": {"Vzz_1e21_V_per_m2": -5.28, "asymmetry": 0.18, "isotope": "139La", "quadrupole_coupling_size_MHz": 26.3, "highest_NQR_line_MHz": 5.62}, "Al": {"Vzz_1e21_V_per_m2": 1.85, "asymmetry": 0.92, "Vzz_axis": "along a", "isotope": "27Al", "quadrupole_coupling_size_MHz": 6.55, "highest_NQR_line_MHz": 1.75}, "Sn1": {"Vzz_1e21_V_per_m2": -15.0, "asymmetry": 0.1}, "Sn2": {"Vzz_1e21_V_per_m2": -7.93, "asymmetry": 0.7}, "Sn3": {"Vzz_1e21_V_per_m2": -14.9, "asymmetry": 0.19}}}, "ground_state": {"method": "r²SCAN", "program": "dft", "energy_above_hull_meV_per_atom": 39, "magnetic_order": "antiferromagnetic"}, "notes_on_the_results": {"notes": ["By Löwdin's projections, Al's p orbital along the axis of Vzz holds 0.65 electrons, and the two across it 0.85 each on average. These counts move charge from anions to cations, so they compare only between sites with like neighbours, and to about 0.03 electron. In our tests an imbalance of under 0.2 electron followed the gradient poorly.", "At La1, La2, La3, La4, Sn1, Sn2 and Sn3, a coarser mesh of k-points may change the gradient by up to a quarter, or by 0.04 × 10²¹ V/m² where it is small.", "Where the asymmetry is near 1, Vzz's sign and axis say little.", "The remaining notes are on the crystal's structure and ground state.", "DFT often gives a metal weak moments that the real one lacks, so this one's may not be real."]}, "run_times": {"this_property": ["r²SCAN single point with electric field gradients, 2 runs (16 atoms, spin-polarised): 97 s (216 k-points) and 1.7 min (360 k-points) on 16 vCPUs (AMD EPYC).", "r²SCAN single point (16 atoms, 216 k-points, spin-polarised): 2.1 min on 16 vCPUs (AMD EPYC).", "Together these used 88 vCPU-minutes."]}}